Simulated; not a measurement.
{"formula": "Sr3Pt4Ge2", "space_group": "C2/m", "property": "optical response and colour of a metal", "method": {"name": "r²SCAN", "program": "dft", "known_error": "In our tests on 21 metals, its reflectance near 633 nm missed the measured one by 4 percentage points in the median, but by 19 to 28 in copper, TiN and AuAl₂, and in an earlier test by 38 in VN."}, "notes": ["The spectrum is that of independent particles, without local fields or spin–orbit coupling. The free electrons' damping isn't calculated, but taken as 0.1 eV. The transitions between bands are smeared by 0.1 eV, and their lifetimes, which would smooth peaks and dips, are left out.", "A reflectance is a flat surface's at normal incidence, and the colour is that of its mirror reflection in daylight. They and ε are means over polarisations. The film is free-standing and has that mean ε, and the sunlight is AM1.5G. The sphere is far smaller than the wavelength, and a value for a range is a mean over photon energy.", "The lowest plasmon is taken as the first energy at which ε₁ rises through zero with an ε₂ under 2, or under 5 if that zero is sharp. The strongest peak of energy loss can lie far higher. Over 8 eV ε₁ often grazes zero, so the plasmon can be many eV wide, and another zero could have counted. Its energy hasn't been tested against measurement."], "structure": {"cell": {"a": 11.527, "b": 4.301, "c": 9.147, "beta": 112.14}, "sites": [["Sr", "2a", 0, 0, 0], ["Sr", "4i", 0.3841, 0, 0.3071], ["Pt", "4i", 0.163, 0, 0.4279], ["Pt", "4i", 0.2777, 0, 0.9306], ["Ge", "4i", 0.3394, 0, 0.701]], "relaxed_in": "r²SCAN", "starting_structure": "a calculated one from the Alexandria database"}, "values": {"unscreened_plasma_energy_of_free_electrons_eV": 3.2, "least_unscreened_plasma_energy_over_polarisations_eV": 1.43, "polarisation_of_plasmon_and_onset": "in the direction in which the crystal conducts best", "lowest_plasmon_eV": 12.19, "interband_onset_eV": null, "reflectance_percent": {"450 nm": 45, "550 nm": 46, "633 nm": 48, "650 nm": 48}, "permittivity_at_633_nm": {"ε1": 1.0, "ε2": 12}, "interband_ε2": {"0.5 eV": 66, "0.75 eV": 33, "1 eV": 21, "1.25 eV": 16, "1.5 eV": 11, "2 eV": 12, "3 eV": 9.1, "5 eV": 5.9}, "colour_CIELAB": {"L*": 74, "a*": 1, "b*": 2, "C*": 3}, "sunlight_absorbed_by_an_opaque_piece_percent": 49, "daylight_through_a_10_nm_film_percent": 38, "width_of_hyperbolic_range_eV": 0.14, "absorption_of_a_small_sphere_in_water_um2_per_um3": {"400 to 700 nm": 20, "700 to 1350 nm": 6.5}, "mean_interband_ε2_from_800_to_2500_nm": 26}, "ground_state": {"method": "r²SCAN", "program": "dft", "energy_above_hull_meV_per_atom": 77, "magnetic_order": "none"}, "notes_on_the_results": {"notes": ["The free electrons' plasma energy is 3.20 eV (4.3 along b, 3.1 at 9° from c and 1.4 nearly perpendicular to the bc plane). The plasmon is given for light polarised in the direction in which the crystal conducts best. That polarisation's ε₁ first rises through zero at 7.28 eV, but with an ε₂ of 2.8 that is too damped to count as a plasmon. With such a loss a zero counts only if its width is under a fifth of its energy, and this one's width is 4.35 eV. The lowest zero that is sharp, or has little loss, is the plasmon at 12.19 eV.", "For light polarised in the direction in which the crystal conducts best, the ε₂ of the transitions between bands is already over 1 at 0.3 eV, the lowest energy that is looked at, so no onset is given. A clear window, in which it stays under 1 just above the plasmon, is looked for only where the plasmon lies under 5 eV.", "At 633 nm, by axis, ε is −6.1 + 15i at 9° from c, −2.0 + 13i along b and 11 + 8.6i nearly perpendicular to the bc plane. Depending on the polarisation, the reflectance runs from 35 to 58%, a contrast of 23 points.", "The absorption of a small sphere of it in water has no strong, clear peak between 0.5 and 5 eV, but rises to 66 μm² per μm³ by 5 eV. The sphere's plasmon needs ε₁ near −3.5 and a small ε₂.", "From 1.10 eV to 1.24 eV the crystal is hyperbolic: ε₁ is negative for one polarisation and positive for another, and in both larger in size than ε₂. The loss matters least at 1.18 eV, where ε is −17 + 14i along b and 8.2 + 6.8i perpendicular to the bc plane. Its lower end is set by the positive ε₁, and just beyond it ε is 7.6 + 7.7i perpendicular to the bc plane. Its upper end is set by the negative ε₁, and just beyond it ε is −13 + 14i along b."]}, "run_times": {"this_property": ["r²SCAN single point with independent-particle optics (9 atoms, 288 k-points, 144-point k-mesh for the optics, 160 bands, k·p interpolation between the k-points): 2.1 min on 4 vCPUs (AMD EPYC)."]}}